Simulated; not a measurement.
{"formula": "Mg2Cd3TeS4", "space_group": "I-4m2", "property": "doping limits", "method": {"name": "r²SCAN+rVV10 supercells of the charged native defects, at one k-point, corrected for their size, and set against HSE06's band edges", "program": "VASP 6.6.1, with our DFT code for the band edges and the permittivity, and pydefect 0.10.1 for the correction", "known_error": "Where two crystals' limits differed by 0.75 eV or more, the one with the lower value had reached the higher measured carrier density in 26 of 26 p-type pairs, mostly against three oxides, and 36 of 47 n-type ones, and in wide gaps the limits can be too hopeful by 0.7 eV or more."}, "notes": ["The limits are from vacancies of Mg, Cd, Te and S; interstitial Mg, Cd, Te and S; the antisites S on Mg, S on Cd, Te on Mg, Te on Cd, Mg on S, Mg on Te, Cd on S and Cd on Te. Net charges are in brackets, with any spin. With its electrons paired, each is taken at its usual charges, or, if it has none, at growing charges of both signs, up to one that is too great for it, and beyond 4 only as far as its ions' full charges lead. Unpaired electrons are tried where one of those states has a level for them. A listed state needn't be the defect's stable one anywhere in the gap, and at a high charge may include carriers that the host traps beside it. The supercell has 90 atoms, and its images lie 12.6 Å apart. There, at one mean-value k-point, away from Γ, VASP relaxed 104 defect structures with PBEsol, and then, with r²SCAN+rVV10, each defect's best at each charge that it held. A relaxation stops, often at its first step in the second functional, once it is predicted to gain under 4 meV more in the first or 8 meV in the second, and that gain is counted. One that runs out of steps may have up to 50 meV left. The size correction (after Kumagai and Oba) uses a static permittivity of 8.2 to 8.3 by axis.", "A limit is the Fermi level at which the first of these native defects costs nothing, and says nothing of whether a dopant dissolves or is shallow.", "The remaining notes are on the crystal's structure and ground state.", "The gap in r²SCAN+rVV10 is typically 20 to 30% too narrow, by our tests."], "caution": "Some of these results are doubtful; see the notes after them.", "structure": {"cell": {"a": 4.211, "c": 28.906}, "sites": [["Mg", "4e", 0, 0, 0.4066], ["Cd", "2a", 0, 0, 0], ["Cd", "4e", 0, 0, 0.1875], ["Te", "2c", 0, 0.5, 0.25], ["S", "4f", 0, 0.5, 0.0495], ["S", "4f", 0, 0.5, 0.6375]], "relaxed_in": "r²SCAN+rVV10", "starting_structure": "a calculated one, made by putting other elements into a structure from the Materials Project or the Crystallography Open Database and relaxing it with the learned potential PET-OMat"}, "values": {"host_band_gap_eV": 1.77, "p_type_limit_above_valence_band_eV": -0.4, "n_type_limit_below_conduction_band_eV": -0.17, "growth_for_these_limits": "the best for each doping"}, "ground_state": {"method": "r²SCAN+rVV10", "program": "our DFT code", "energy_above_hull_meV_per_atom": 51, "magnetic_order": "none"}, "notes_on_the_results": {"notes": ["Aligned by the mean electrostatic potential, HSE06's valence-band top lies 0.26 eV below r²SCAN+rVV10's, and its conduction-band bottom 0.18 eV above r²SCAN+rVV10's, whose gap is 1.32 eV with the supercell's settings. These values leave out spin–orbit coupling, which narrows the ground state's gap by 0.09 eV. The chemical potentials are bounded by the crystal's competing phases, calculated in our DFT code with r²SCAN+rVV10 at 0 K. Any lower form of its own formula is ignored. These energies put the crystal 51 meV per atom above its competing phases of other formulas, so it is taken as level with them, which narrows the chemical potentials' range or fixes them. No growth is in equilibrium with so unstable a crystal. Its own atoms' chemical potentials are on average 0.05 eV higher than those that are used, and one element's may be many times that, which could shift a limit either way.", "p-type limit: −0.40 eV, counted from the valence-band top into the gap, and so inside the band. Only with the Fermi level there would interstitial Cd (2+) cost nothing. This is with chemical potentials, counted from the elements at 0 K, of −2.86 eV for Mg, −1.03 eV for Cd, 0.00 eV for Te and −0.54 eV for S, in equilibrium with elemental Te, solid CdS from the Materials Project, solid CdTe from the Materials Project and solid MgS from the Materials Project.", "In that growth, with the Fermi level at the valence-band top, the formation energies, in the order in which the donors would pin it, are 0.80 eV for interstitial Cd (2+), 1.28 eV for interstitial Mg (2+), 1.32 eV for the Te vacancy (2+), 1.38 eV for Te on Cd (2+), 1.97 eV for the S vacancy (2+), 2.11 eV for Te on Mg (2+), 4.50 eV for Mg on S (4+), 2.38 eV for Cd on Te (2+), 4.86 eV for Mg on Te (4+), 1.31 eV for Te on Cd (+, spin 1/2), 2.75 eV for S on Cd (2+), 4.24 eV for Mg on Te (3+, spin 1/2), 3.13 eV for Cd on S (2+), 3.31 eV for Mg on Te (2+), 5.08 eV for Mg on S (3+, spin 1/2), 1.75 eV for Te on Mg (+, spin 1/2), 3.98 eV for S on Mg (2+), 4.02 eV for Mg on S (2+), 2.11 eV for interstitial Cd (+, spin 1/2), 2.12 eV for the Te vacancy (+, spin 1/2), 2.22 eV for S on Cd (+, spin 1/2), 2.54 eV for Cd on Te (+, spin 1/2), 3.87 eV for Mg on Te (+, spin 1/2) and 4.13 eV for Cd on S (+, spin 1/2). Where a defect costs more at a greater charge, by these energies it never takes that charge with the Fermi level in the gap. Interstitial Cd (2+) has 4 Te at 2.98 Å, 4 Cd at 2.99 to 3.03 Å and 2 S at 3.16 to 3.24 Å.", "n-type limit: −0.17 eV, counted from the conduction-band bottom into the gap, and so inside the band. Only with the Fermi level there would the Te vacancy (2−) and the Cd vacancy (2−) cost nothing. By HSE06's edges that is too near the edge to tell whether n-type doping is hindered. This is with chemical potentials, counted from the elements at 0 K, of −2.06 eV for Mg, −0.23 eV for Cd, −0.80 eV for Te and −1.34 eV for S, in equilibrium with solid CdS from the Materials Project, solid CdTe from the Materials Project and solid MgS from the Materials Project.", "In that growth, with the Fermi level at the conduction-band bottom, the formation energies, in the order in which the acceptors would pin it, are 0.35 eV for the Te vacancy (2−), 0.35 eV for the Cd vacancy (2−), 0.66 eV for the Mg vacancy (2−), 0.65 eV for the Te vacancy (−, spin 1/2), 1.04 eV for the Cd vacancy (−, spin 1/2), 2.41 eV for interstitial S (2−), 2.61 eV for the S vacancy (2−), 2.92 eV for S on Mg (2−), 4.08 eV for interstitial Te (2−), 4.39 eV for Cd on S (2−), 2.24 eV for the S vacancy (−, spin 1/2), 2.78 eV for interstitial S (−, spin 1/2), 3.67 eV for S on Mg (−, spin 1/2) and 4.13 eV for Cd on S (−, spin 1/2). Where a defect costs more at a greater charge, by these energies it never takes that charge with the Fermi level in the gap. Around the Te vacancy (2−), its 4 nearest Cd (at first 2.77 Å away) move about 0.6 Å inwards.", "S on Mg (4+), S on Mg (+), S on Mg (3+), S on Cd (4+), S on Cd (3+), Te on Mg (4+), Te on Mg (3+), Te on Cd (4+), Te on Cd (3+), Cd on S (4+), Cd on S (3+), Cd on Te (4+) and Cd on Te (3+) are left out, since each doesn't hold that charge here, and takes electrons from the valence band or from distant atoms. Interstitial Te (−), S on Mg (4−), S on Mg (3−), Mg on S (2−), Mg on S (−), Mg on Te (2−), Mg on Te (−), Cd on S (4−), Cd on S (3−), Cd on Te (2−) and Cd on Te (−) are left out, since each doesn't hold that charge here, and gives electrons to the conduction band or to distant atoms. Whether a defect holds a charge was tested only in PBEsol or r²SCAN, so a state that is left out might be held with the Fermi level between r²SCAN's band edge and HSE06's. Both limits lie beyond r²SCAN's own band edges, so such a state could pin the Fermi level sooner. One of the runs for Mg on S (2−) gave no usable energy, so a cheaper form may have been missed."]}, "run_times": {"this_property": ["Our DFT code, r²SCAN single point, 2 runs (10 atoms): 8 s (49 k-points) and 33 s (243 k-points) on 4 vCPUs (Intel Xeon).", "Our DFT code, r²SCAN single point with band energies, 2 runs (10 atoms, 49 k-points): 5 s (bands at 8 k-points) and 15 s (bands at 34 k-points) on 4 vCPUs (AMD EPYC).", "Our DFT code, HSE06 single point with band energies (10 atoms, 81 k-points, bands at 1 k-point): 97 s on 16 vCPUs (AMD EPYC).", "Our DFT code, r²SCAN single point with band energies (10 atoms, 81 k-points, bands at 4 k-points): 11 s on 4 vCPUs (AMD EPYC).", "Our DFT code, r²SCAN DFPT Γ-point phonons, permittivity and Born charges with their ground state (10 atoms, 81 k-points, 200-point k-mesh for the density and further k-points of its own for the field's response): 67 s on 16 vCPUs (AMD EPYC).", "pydefect, finite-size charge corrections, 141 runs: 2 to 5 s each on 4 vCPUs (AMD EPYC), summing to 6.0 min.", "Its runs, timed or not, include those on the perfect crystal, and any on an element, but not those behind its hull of competing phases."]}}